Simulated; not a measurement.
{"formula": "PaI4Cl", "space_group": "I4/m", "property": "refractive index and optical absorption", "method": {"name": "r²SCAN with spin–orbit coupling, by independent particles, with the shift that would give HSE06's gap without the coupling, and without excitons, local fields or phonons", "program": "dft", "known_error": "In our tests it missed 15 measured gaps of compounds of Tl, Pb or Bi by 0.4 eV on average, mostly too low, and eight refractive indices were 4% too high."}, "notes": ["Each transition is smeared by 0.1 eV, which limits how well an onset is placed.", "The remaining notes are on the crystal's structure and ground state.", "Few compounds of Pa have been made, so a missing competing phase is likelier than usual.", "Where empty 5f levels set the gap, that in r²SCAN+rVV10 can be far narrower than a hybrid functional's, and we haven't tested it against measurement.", "With spin–orbit coupling a gap in r²SCAN+rVV10 is usually too narrow, so it needn't be nearer the real one than the gap without."], "values": {"refractive_index_at_long_wavelengths": 2.19, "electronic_permittivity": 4.79, "refractive_index_at_589_nm": 2.5, "refractive_index_at_589_nm_by_polarisation": {"across c": 2.65, "along c": 2.18}, "birefringence_at_long_wavelengths": 0.331, "birefringence_at_589_nm": 0.469, "abbe_number": null, "onset_of_direct_absorption_at_1_per_μm_eV": 2.21, "onset_above_band_gap_eV": 0.19, "onset_of_direct_absorption_at_10_per_μm_eV": 2.68, "direct_absorption_at_589_nm_per_μm": 0, "efficiency_of_an_ideal_solar_cell_0.5_μm_thick_by_direct_absorption_percent": 16.3}, "structure": {"cell": {"a": 9.681, "c": 5.392}, "sites": [["Pa", "2a", 0, 0, 0], ["I", "8h", 0.0843, 0.2859, 0], ["Cl", "2b", 0, 0, 0.5]], "relaxed_in": "r²SCAN+rVV10", "starting_structure": "a calculated one from the Alexandria database"}, "ground_state": {"method": "r²SCAN+rVV10", "program": "dft", "energy_above_hull_meV_per_atom": 32, "magnetic_order": "none"}, "notes_on_the_results": {"notes": ["Every transition is moved up by 0.98 eV, which without the coupling would make the least direct gap 2.43 eV, as in HSE06. The coupling narrows r²SCAN's least direct gap by 0.22 eV, to 1.23 eV, which the shift makes 2.21 eV. It narrows r²SCAN's band gap by 0.22 eV, and the same change turns the 2.24 eV in HSE06 into 2.02 eV.", "Up to 9 eV, the mean ε₂, smoothed by 0.1 eV, has peaks of 5.1 at 3.4 eV, 4.4 at 5.3 eV and 4.0 at 6.1 eV.", "The mean index rises by 0.2653 from 656 to 486 nm, for an Abbe number of 5.7, which doesn't count, since the crystal absorbs at or near those wavelengths.", "Sunlight (AM1.5G) offers 14.1 mA/cm² above the band gap of 2.02 eV, of which a film 500 nm thick on a mirror, with no reflection at its front, absorbs 10.3 by direct transitions. With only the radiative loss of a perfect absorber with that gap, a film's efficiency would be 16.3%.", "Without the coupling, by the same functional and shift, absorption would reach 1 per μm at 2.48 eV, which is 0.24 eV above its band gap of 2.24 eV; the index at 589 nm would be 2.43; a film's efficiency would be 11.7%.", "Local fields would lower the index and the absorption most for light polarised perpendicular to its chains. r²SCAN misplaces the f levels of Pa, so the transitions from or to them are unreliable."]}, "run_times": {"this_property": ["r²SCAN single point, 2 runs (6 atoms): 8 s (45 k-points) and 14 s (160 k-points) on 4 vCPUs (Intel Xeon).", "r²SCAN single point with band energies, 3 runs (6 atoms, 45 k-points): from 13 s (bands at 22 k-points) to 17 s (bands at 42 k-points) on 4 vCPUs (Intel Xeon), summing to 43 s.", "HSE06 single point with band energies (6 atoms, 81 k-points, bands at 5 k-points): 2.2 min on 16 vCPUs (Intel Xeon).", "r²SCAN+SOC single point with band energies (6 atoms, 45 k-points, with a search for the band edges over many further k-points): 12 s on 16 vCPUs (Intel Xeon).", "r²SCAN+SOC single point with independent-particle optics (6 atoms, 45 k-points, 2,880-point k-mesh for the optics, 110 empty bands): 40 min on 16 vCPUs (Intel Xeon).", "r²SCAN single point with independent-particle optics (6 atoms, 45 k-points, 2,880-point k-mesh for the optics, 99 bands): 90 s on 16 vCPUs (Intel Xeon).", "r²SCAN single point with independent-particle optics (6 atoms, 81 k-points, 99 bands, k·p interpolation between the k-points): 66 s on 4 vCPUs (Intel Xeon).", "Together these used 12 vCPU-hours."]}}